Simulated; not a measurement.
{"formula": "CrSbO5", "space_group": "C2/c", "property": "Mössbauer parameters", "of": {"nucleus": "121Sb"}, "method": {"name": "r²SCAN", "program": "dft", "known_error": "In our tests its isomer shifts missed 16 measured ones by 0.5 mm/s on average, and its quadrupole couplings missed 83 measured ones of various elements, three of them Sb's, by 10% in the median."}, "notes": ["The parameters are for atoms at rest. Velocities are for the γ ray of 37.13 keV. They are calculated without the U, on the structure and in the magnetic order that r²SCAN+U gave. The coupling is eQVzz, for the ground level's tabulated quadrupole moment Q of −543 mb (Stone, IAEA, INDC(NDS)-0833, 2021).", "The hyperfine field rests on the calculated magnetic order, leaves out its orbital and dipolar parts, and isn't given as a value. At Sb in Pd₂MnSb it was 15% too large (Phys. Rev. C 13, OSTI 7362589).", "The isomer shift is against InSb, from the density at the nucleus by a straight line that is fitted to the measured shifts of 16 sites. In our tests that line put InSb itself at +0.47 mm/s, and not at zero. How well it ranks similar crystals hasn't been tested.", "Spin–orbit coupling is left out, which can move the gradients at and beside Sb. In our tests it moved some heavy elements' by next to nothing, and Bi's in Bi₂Se₃ by over half.", "The gradients are those of the magnetic state, whose order, uneven filling of the orbitals or slight distortion can give a site a gradient or an asymmetry that the structure's symmetry forbids.", "The remaining notes are on the crystal's structure and ground state.", "r²SCAN+U can choose the wrong magnetic order, or give one to a crystal that really has none."], "caution": "The crystal's structure or ground state is in some doubt; see the notes after the results.", "structure": {"cell": {"a": 6.821, "b": 8.603, "c": 7.157, "beta": 112.81}, "sites": [["Cr", "4e", 0, 0.3328, 0.25], ["Sb", "4a", 0, 0, 0], ["O", "4e", 0, 0.9167, 0.25], ["O", "8f", 0.0971, 0.2103, 0.1213], ["O", "8f", 0.1915, 0.4429, 0.421]], "relaxed_in": "r²SCAN+U (U = 1 eV on Cr)", "starting_structure": "a calculated one from the Open Quantum Materials Database"}, "values": {"sites": {"Sb": {"isomer_shift_mm_per_s": 7.76, "quadrupole_coupling_mm_per_s": 5.96, "Vzz_1e21_V_per_m2": -13.6, "asymmetry": 0.39, "Vzz_axis": "towards a neighbouring O", "contact_hyperfine_field_T": null}}}, "ground_state": {"method": "r²SCAN+U", "program": "dft", "energy_above_hull_meV_per_atom": 120, "magnetic_order": "antiferromagnetic"}, "notes_on_the_results": {"notes": ["At Sb the calculation gives a contact hyperfine field of size 18.6 T.", "By Löwdin's projections, Sb's valence shell holds 0.99 s and 1.70 p electrons, of which the p orbital along the axis of Vzz holds 0.57 electrons, and the two across it 0.57 each on average. These counts move charge from anions to cations, so they compare only between sites with like neighbours, and to about 0.03 electron. In our tests an imbalance of under 0.2 electron followed the gradient poorly. In a few test crystals an s electron was worth about −19 mm/s of shift, and a p electron +1.", "The remaining notes are on the crystal's structure and ground state.", "The electrons with a U may settle in several states, and this is the lowest that a search found in this cell.", "In our tests on oxides of tetravalent or pentavalent Cr, so narrow a gap in r²SCAN with a U was typically a quarter of HSE06's. So it may be several times too narrow, though the only one that we could set against measurement was too wide."]}, "run_times": {"this_property": ["r²SCAN single point, 3 runs (28 atoms, spin-polarised): from 19 s (24 k-points) to 57 s (120 k-points) on 16 vCPUs (AMD EPYC), summing to 2.2 min.", "r²SCAN single point with electric field gradients (28 atoms, 120 k-points, spin-polarised): 51 s on 16 vCPUs (AMD EPYC).", "Together these used 49 vCPU-minutes."]}}